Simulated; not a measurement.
{"formula": "La4Al2O9", "space_group": "P2_1/c", "property": "refractive index and optical absorption", "method": {"name": "r²SCAN by independent particles, moved to HSE06's gap, without excitons, local fields, phonons or spin–orbit coupling", "program": "dft", "known_error": "In our tests on 54 crystals with direct gaps over 1.2 eV, it missed the refractive index measured below the gap by 3% on average, while Abbe numbers were about a quarter too high, and absorption near the edge was often only half the measured."}, "notes": ["r²SCAN misplaces the f levels of La, so the transitions from or to them are unreliable.", "The remaining notes are on the crystal's structure and ground state.", "The gap in r²SCAN is typically 20 to 30% too narrow, by our tests."], "structure": {"cell": {"a": 7.938, "b": 11.044, "c": 11.44, "beta": 109.82}, "sites": [["La", "4e", 0.0852, 0.1286, 0.4266], ["La", "4e", 0.2211, 0.5798, 0.6882], ["La", "4e", 0.2743, 0.0935, 0.7966], ["La", "4e", 0.4137, 0.6234, 0.0827], ["Al", "4e", 0.0292, 0.6939, 0.3707], ["Al", "4e", 0.4057, 0.1954, 0.1246], ["O", "4e", 0.0196, 0.7173, 0.7397], ["O", "4e", 0.052, 0.5421, 0.3336], ["O", "4e", 0.1639, 0.7376, 0.5195], ["O", "4e", 0.1703, 0.5013, 0.1038], ["O", "4e", 0.1867, 0.223, 0.124], ["O", "4e", 0.3151, 0.0007, 0.3939], ["O", "4e", 0.3859, 0.2345, 0.972], ["O", "4e", 0.4737, 0.7103, 0.7518], ["O", "4e", 0.4744, 0.0476, 0.1765]], "relaxed_in": "r²SCAN", "starting_structure": "a calculated one from the Materials Project"}, "values": {"refractive_index_at_long_wavelengths": 1.86, "electronic_permittivity": 3.46, "refractive_index_at_589_nm": 1.89, "refractive_index_at_589_nm_by_polarisation": {"at 5° from c": 1.88, "along b": 1.89, "nearly perpendicular to the bc plane": 1.9}, "birefringence_at_long_wavelengths": 0.012, "birefringence_at_589_nm": 0.012, "abbe_number": 43, "onset_of_direct_absorption_at_1_per_μm_eV": 6.11, "onset_above_band_gap_eV": 0.26, "onset_of_direct_absorption_at_10_per_μm_eV": 6.44, "direct_absorption_at_589_nm_per_μm": 0, "efficiency_of_an_ideal_solar_cell_0.5_μm_thick_by_direct_absorption_percent": 0.0}, "ground_state": {"method": "r²SCAN", "program": "dft", "energy_above_hull_meV_per_atom": 15, "magnetic_order": "none"}, "notes_on_the_results": {"notes": ["Every transition is moved up by 0.94 eV, which makes the least direct gap 5.84 eV, as in HSE06. That is also its band gap.", "The transition across r²SCAN's least direct gap, at Γ, is forbidden or nearly so: its Kane energy 2|p|²/m is under 0.01 eV. The first transition at that point whose mean Kane energy is 1 eV or more lies 0.49 eV higher.", "Some polarisation reaches 1 per μm at 5.99 eV, and at 6.20 eV all of them do, a spread of 0.20 eV. The first polarisation lies at 50° from a and the last along b, 90° apart.", "Up to 13 eV, the mean ε₂, smoothed, has peaks of 4.2 at 7.3 eV and 4.9 at 10.3 eV.", "The onsets share the error of HSE06's gap. In our tests on crystals other than halides to which it gave 4 to 6 eV, HSE06 missed 14 measured band gaps by 0.4 eV on average, nearly always too narrow, and 28 edges of absorption by as much, either way."]}, "run_times": {"this_property": ["HSE06 single point with band energies (60 atoms, 6 k-points, bands at 8 k-points): 81 s on 32 vCPUs (AMD EPYC).", "r²SCAN single point with independent-particle optics, 2 runs (60 atoms, 20 k-points): 58 s (1 k-point for the optics, 311 empty bands) and 27 min (385 empty bands) on 16 vCPUs (AMD EPYC).", "Together these used 8.3 vCPU-hours."]}}